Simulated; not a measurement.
{"formula": "La2Sc2Mg15", "space_group": "R-3m", "property": "a calculation that gave no result", "of": {"calculation": "magnetocrystalline anisotropy", "settings": {"functional": "r2SCAN", "self-consistent": false}}, "method": {"name": "magnetocrystalline anisotropy, for the crystal as relaxed in r²SCAN", "program": "dft"}, "notes": ["The remaining notes are on the crystal's structure and ground state.", "r²SCAN can give a metal moments that are too large, or that the real one lacks, and can choose the wrong order."], "caution": "The crystal's structure or ground state is in some doubt; see the notes after the results.", "structure": {"cell": {"a": 10.453, "c": 15.184}, "sites": [["La", "6c", 0, 0, 0.332], ["Sc", "6c", 0, 0, 0.0984], ["Mg", "9d", 0.5, 0, 0.5], ["Mg", "18f", 0.293, 0, 0], ["Mg", "18h", 0.1645, 0.8355, 0.4824]], "relaxed_in": "r²SCAN", "starting_structure": "a calculated one from the Alexandria database"}, "ground_state": {"method": "r²SCAN", "program": "dft", "energy_above_hull_meV_per_atom": 40, "magnetic_order": "ferromagnetic", "kind_of_order_is_decided_in_this_method": false}, "notes_on_the_results": {"notes": ["The anisotropy is not settled, since the spins' response to spin–orbit coupling could not be solved.", "The remaining notes are on the crystal's structure and ground state.", "The magnetic order is undecided, since the lowest states are too close to rank with confidence."]}, "run_times": {"this_calculation": ["r²SCAN single point with force-theorem magnetic anisotropy, stopped by an error (19 atoms, 108 k-points, spin-polarised): 88 s on 16 vCPUs (Intel Xeon)."]}}